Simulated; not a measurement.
{"formula": "ScZrAs", "space_group": "P4/nmm", "property": "electric field gradients and quadrupole couplings", "method": {"name": "r²SCAN", "program": "dft", "known_error": "In our tests on 74 crystals, 83 quadrupole couplings of various elements lay typically 10% from the measured ones, and within 25% four times in five, though small ones can be far off."}, "notes": ["The gradients are for atoms at rest. Vzz is the tensor's principal value of largest size. A coupling is the size of eQVzz/h, for the isotope's tabulated quadrupole moment Q (Stone, IAEA, INDC(NDS)-0833, 2021)."], "caution": "Some of these results are doubtful; see the notes after them.", "structure": {"origin_choice": 2, "cell": {"a": 4.009, "c": 7.548}, "sites": [["Sc", "2c", 0.25, 0.25, 0.3574], ["Zr", "2a", 0.75, 0.25, 0], ["As", "2c", 0.25, 0.25, 0.7235]], "relaxed_in": "r²SCAN", "starting_structure": "a calculated one from the Alexandria database"}, "values": {"sites": {"Sc": {"Vzz_1e21_V_per_m2": -3.85, "asymmetry": 0.0, "isotope": "45Sc", "quadrupole_coupling_size_MHz": 20.5, "highest_NQR_line_MHz": 4.38}, "Zr": {"Vzz_1e21_V_per_m2": -0.89, "asymmetry": 0.0, "isotope": "91Zr", "quadrupole_coupling_size_MHz": 3.8, "highest_NQR_line_MHz": 1.14}, "As": {"Vzz_1e21_V_per_m2": -2.32, "asymmetry": 0.0, "Vzz_axis": "along c (towards a neighbouring Sc)", "isotope": "75As", "quadrupole_coupling_size_MHz": 17.5, "highest_NQR_line_MHz": 8.73}}}, "ground_state": {"method": "r²SCAN", "program": "dft", "energy_above_hull_meV_per_atom": 63, "magnetic_order": "none"}, "notes_on_the_results": {"notes": ["By Löwdin's projections, As's p orbital along the axis of Vzz holds 1.36 electrons, and the two across it 1.34 each on average. These counts move charge from anions to cations, so they compare only between sites with like neighbours, and to about 0.03 electron. In our tests an imbalance of under 0.2 electron followed the gradient poorly.", "At Sc and Zr, a coarser mesh of k-points may change the gradient by up to a quarter, or by 0.04 × 10²¹ V/m² where it is small."]}, "run_times": {"this_property": ["r²SCAN single point with electric field gradients (6 atoms, 3,150 k-points): 10 s on 16 vCPUs (AMD EPYC).", "r²SCAN single point with electric field gradients (6 atoms, 1,452 k-points): 16 s on 4 vCPUs (AMD EPYC).", "r²SCAN single point (6 atoms, 720 k-points): 16 s on 4 vCPUs (AMD EPYC).", "Together these used 4.8 vCPU-minutes."]}}